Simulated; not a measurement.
{"formula": "Tl3SeI", "space_group": "P6_3/mmc", "property": "electric field gradients and quadrupole couplings", "method": {"name": "r²SCAN+rVV10", "program": "dft", "known_error": "In our tests on 74 crystals, 83 quadrupole couplings of various elements lay typically 10% from the measured ones, and within 25% four times in five, though small ones can be far off."}, "notes": ["The gradients are for atoms at rest. Vzz is the tensor's principal value of largest size. A coupling is the size of eQVzz/h, for the isotope's tabulated quadrupole moment Q (Stone, IAEA, INDC(NDS)-0833, 2021).", "Spin–orbit coupling is left out, which can move the gradients at and beside Tl and I. In our tests it moved some heavy elements' by next to nothing, and Bi's in Bi₂Se₃ by over half.", "We haven't compared a gradient at Tl with measurement, so the known error doesn't cover it.", "The remaining notes are on the crystal's structure and ground state.", "Without spin–orbit coupling, the gap in r²SCAN+rVV10 of a halide of Tl or Pb is typically about 10% too narrow.", "With spin–orbit coupling a gap in r²SCAN+rVV10 is usually too narrow, so it needn't be nearer the real one than the gap without."], "caution": "Some of these results are doubtful; see the notes after them.", "structure": {"cell": {"a": 7.429, "c": 7.562}, "sites": [["Tl", "6h", 0.8219, 0.6438, 0.25], ["Se", "2a", 0, 0, 0], ["I", "2c", "1/3", "2/3", 0.25]], "relaxed_in": "r²SCAN+rVV10", "starting_structure": "a calculated one, made by putting other elements into a structure from the Materials Project or the Crystallography Open Database and relaxing it with the learned potential PET-OMat"}, "values": {"sites": {"Tl": {"Vzz_1e21_V_per_m2": 22.2, "asymmetry": 0.95}, "Se": {"Vzz_1e21_V_per_m2": -2.81, "asymmetry": 0.0}, "I": {"Vzz_1e21_V_per_m2": -8.4, "asymmetry": 0.0, "Vzz_axis": "along c", "isotope": "127I", "quadrupole_coupling_size_MHz": 140, "highest_NQR_line_MHz": 41.9}}}, "ground_state": {"method": "r²SCAN+rVV10", "program": "dft", "energy_above_hull_meV_per_atom": 38, "magnetic_order": "none"}, "notes_on_the_results": {"notes": ["By Löwdin's projections, I's p orbital along the axis of Vzz holds 1.82 electrons, and the two across it 1.73 each on average. These counts move charge from anions to cations, so they compare only between sites with like neighbours, and to about 0.03 electron. In our tests an imbalance of under 0.2 electron followed the gradient poorly.", "Where the asymmetry is near 1, Vzz's sign and axis say little."]}, "run_times": {"this_property": ["r²SCAN+rVV10 single point with electric field gradients (10 atoms, 5×5×5 k-mesh): 29 s on 4 vCPUs (Intel Xeon).", "r²SCAN+rVV10 single point (10 atoms, 5×5×5 k-mesh): 17 s on 4 vCPUs (Intel Xeon).", "Together these used 3.1 vCPU-minutes."]}}